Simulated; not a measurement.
{"formula": "YPd4Pt", "space_group": "C2/m", "property": "optical response and colour of a metal", "method": {"name": "r²SCAN", "program": "dft", "known_error": "In our tests on 21 metals, its reflectance near 633 nm missed the measured one by 4 percentage points in the median, but by 19 to 28 in copper, TiN and AuAl₂, and in an earlier test by 38 in VN."}, "notes": ["The spectrum is that of independent particles, without local fields or spin–orbit coupling. The free electrons' damping isn't calculated, but taken as 0.1 eV. The transitions between bands are smeared by 0.1 eV, and their lifetimes, which would smooth peaks and dips, are left out.", "A reflectance is a flat surface's at normal incidence, and the colour is that of its mirror reflection in daylight. They and ε are means over polarisations. The film is free-standing and has that mean ε, and the sunlight is AM1.5G. The sphere is far smaller than the wavelength, and a value for a range is a mean over photon energy.", "The lowest plasmon is taken as the first energy at which ε₁ rises through zero with an ε₂ under 2, or under 5 if that zero is sharp. The strongest peak of energy loss can lie far higher. Over 8 eV ε₁ often grazes zero, so the plasmon can be many eV wide, and another zero could have counted. Its energy hasn't been tested against measurement."], "values": {"unscreened_plasma_energy_of_free_electrons_eV": 4.4, "least_unscreened_plasma_energy_over_polarisations_eV": 3.79, "polarisation_of_plasmon_and_onset": "in the direction in which the crystal conducts best", "lowest_plasmon_eV": 9.69, "interband_onset_eV": null, "reflectance_percent": {"450 nm": 53, "550 nm": 58, "633 nm": 59, "650 nm": 59}, "permittivity_at_633_nm": {"ε1": -4.0, "ε2": 23}, "interband_ε2": {"0.5 eV": 61, "0.75 eV": 49, "1 eV": 36, "1.25 eV": 30, "1.5 eV": 29, "2 eV": 23, "3 eV": 12, "5 eV": 7.9}, "plasmonic_quality_−ε1/ε2_at_633_nm": 0.17, "colour_CIELAB": {"L*": 81, "a*": -2, "b*": 5, "C*": 5}, "sunlight_absorbed_by_an_opaque_piece_percent": 39, "daylight_through_a_10_nm_film_percent": 22, "width_of_hyperbolic_range_eV": 0.0, "absorption_of_a_small_sphere_in_water_um2_per_um3": {"400 to 700 nm": 17, "700 to 1350 nm": 4.8}, "mean_interband_ε2_from_800_to_2500_nm": 40}, "structure": {"cell": {"a": 4.931, "b": 8.674, "c": 4.874, "beta": 108.37}, "sites": [["Y", "2a", 0, 0, 0], ["Pd", "4g", 0, 0.3363, 0], ["Pd", "4h", 0, 0.1752, 0.5], ["Pt", "2d", 0, 0.5, 0.5]], "relaxed_in": "r²SCAN", "starting_structure": "a calculated one from the Alexandria database"}, "ground_state": {"method": "r²SCAN", "program": "dft", "energy_above_hull_meV_per_atom": 30, "magnetic_order": "none"}, "notes_on_the_results": {"notes": ["The free electrons' plasma energy is 4.40 eV (4.8 along b, 4.5 along a and 3.8 perpendicular to the ab plane). The plasmon is given for light polarised in the direction in which the crystal conducts best. That polarisation's ε₁ first rises through zero at 4.82 eV, but with an ε₂ of 6.9 that is too damped to count as a plasmon. The lowest zero that is sharp, or has little loss, is the plasmon at 9.69 eV.", "For light polarised in the direction in which the crystal conducts best, the ε₂ of the transitions between bands is already over 1 at 0.3 eV, the lowest energy that is looked at, so no onset is given. A clear window, in which it stays under 1 just above the plasmon, is looked for only where the plasmon lies under 5 eV.", "At 633 nm, depending on the polarisation, the reflectance runs from 56 to 65%, a contrast of 9 points.", "The absorption of a small sphere of it in water has no strong, clear peak between 0.5 and 5 eV, but rises to 57 μm² per μm³ by 5 eV. The sphere's plasmon needs ε₁ near −3.5 and a small ε₂.", "From 4.21 eV to 5.28 eV, ε₁ is negative for one polarisation and positive for another, and that is the widest of several such stretches. But to count as hyperbolic it has to be larger in size than ε₂ in both, and no such range is 0.05 eV wide. Within that stretch it comes nearest at 4.44 eV, where ε is −1.4 + 7.1i along b and 0.84 + 8.6i nearly perpendicular to the bc plane."]}, "run_times": {"this_property": ["r²SCAN single point with independent-particle optics (6 atoms, 600 k-points, 113 bands, k·p interpolation between the k-points): 2.7 min on 4 vCPUs (AMD EPYC)."]}}